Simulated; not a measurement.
{"title": "The resistivity that dilute F adds to W", "method": "Plane-wave PAW DFT in our DFT code, at 570 eV with a Fermi–Dirac smearing of 0.1 eV. In a small cell of 64 sites, r²SCAN relaxed each defect from one or more shaken starts with no symmetry, and the lowest end was searched for lower electronic and magnetic states in each functional but LAK, which is run without spin, and only where r²SCAN finds no moment. A moment that gains under 0.01 eV is dropped. That form, and up to two within 0.2 eV of it, were then relaxed with their symmetry held in a large cell of 216 sites at the crystal's own lattice, which chose between them. The resistivity is that of a lone defect in the infinite metal, to all orders in the large cell's self-consistent potential (on 3×3×3 k-points), and is averaged over its equivalent sites and orientations. One at.% is one defect for each 100 of the crystal's atoms. PBEsol, RPBE and LAK take the same structure, scaled to their own volume of the crystal. It's the cold, dilute limit, with no phonons, clusters or Kondo effect, and with no spin–orbit coupling unless that is named.", "our tests": "In our r²SCAN tests on about ten symmetric defects in six good metals, a denser mesh or a smearing of 0.04 eV changed the resistivity by at most 2%, and a cell of half the size by at most 4% (or 5% for one very weak scatterer). On 28 impurities' places, about twice as many fresh starts of the same kinds found nothing lower by more than about 0.01 eV, but other kinds of start often did. The functionals' spread is no bound on the error. Every guest between the sites also had a separate search, which began with it in a host atom's place. That found a lower form for about one in twelve, all in compounds, and their records give that form or tell of it. About half of all the guests between the sites also had a wider search in VASP, which led to a form lower than ours for about 4% of them, so some of the rest probably have one too. Where H, B, C, N, O, F, P, S, Cl or Ar stands for a host atom, it was also searched from farther off that site. That found a lower form or pair at about one site in five, as their records say. Other guests had that search only in a few roomy hosts. About 600 of the searched sites also had a wider search in VASP, which led to a still lower form or pair at about 4% of them, so some of the rest probably have one too.", "lab check": "This method passed its lab check on elemental metals. The main method differed from the measured residual resistivities of 67 solutes and vacancies, in 12 elemental metals, by 30% on average, where our limit for passing is 35%. The 6 vacancies were off by a factor of 1.6 on average (5 too high), and the 12 solutes in cobalt by a factor of 1.6 on average (11 too low). The worst was a magnetic solute, too low by a factor of 4.9 in r²SCAN, but within a quarter in three other functionals. The main method differed from 6 less certain values, among them Ru's only two, by a factor of 2.3 on average. We found no measurement for Rh, Ir or a compound.", "host": {"formula": "W", "structure": "bcc", "space group": "Im-3m (229)", "a, b and c in r²SCAN, Å": [3.169, 3.169, 3.169]}, "defects": [{"defect": "F between the sites", "the added resistivity in the dilute limit, in µΩ·cm per at.%, as a mean over directions": {"r²SCAN": 9.71, "PBEsol": 9.36, "RPBE": 10.0, "LAK": 10.3}, "the methods' range, as % of their mean": 10, "that resistivity from the small cell, in r²SCAN": {"relaxed": 9.16, "relaxed, with spin–orbit coupling": 10.6}, "the relaxed defect, in r²SCAN": {"nearest atoms' distances from it, Å (and those of their sites in the perfect crystal)": ["4 W at 2.02 (1.77)"], "largest move of a host atom, Å": 0.25, "swelling of the crystal at a fixed number of sites, Å³, from the stress": 11.6, "Bader charge, e": -0.84}, "search": {"starts": 3, "of which ended in this form": 3}, "doubts": ["Some of these results are doubtful; see the notes after them."], "notes_on_the_results": {"doubts": ["Spin–orbit coupling, which these values lack, raises the small cell's by 16%."]}}, {"defect": "F bound to a vacancy on the W site", "the added resistivity in the dilute limit, in µΩ·cm per at.%, as a mean over directions": {"r²SCAN": 16.8, "PBEsol": 14.4, "RPBE": 16.3, "LAK": 19.9}, "the methods' range, as % of their mean": 33, "that resistivity from the small cell, in r²SCAN": {"relaxed": 16.7, "with the host's atoms left on their sites": 16.1, "relaxed, with spin–orbit coupling": 19.7}, "the relaxed defect, in r²SCAN": {"nearest atoms' distances from it, Å (and those of their sites in the perfect crystal)": ["1 W at 2.19 (2.12)", "4 W at 2.34 (2.30)"], "largest move of a host atom, Å": 0.07, "distance from the site's middle, Å": 1.05, "swelling of the crystal at a fixed number of sites, Å³, from the stress": -1.8, "Bader charge, e": -0.79}, "search": {"starts": 4, "of which ended in this form": 4}, "doubts": ["Some of these results are doubtful; see the notes after them."], "notes_on_the_results": {"doubts": ["Spin–orbit coupling, which these values lack, raises the small cell's by 18%."]}}], "where it sits": {"about": "Each place's energy over the lowest one's, in eV, with any host atom that it replaces returned to the crystal. Vibrations are left out, and this doesn't say how much dissolves.", "between the sites": {"r²SCAN": 0.56, "PBEsol": 0.63, "RPBE": 0.78}, "bound to a vacancy on the W site": {"r²SCAN": 0.0, "PBEsol": 0.0, "RPBE": 0.0}}, "series": ["The resistivity of F between the sites in conductors for wiring", "The resistivity of foreign atoms between the sites of W", "The resistivity of F in place of an atom in conductors for wiring", "The resistivity of foreign atoms on the W site of W"], "structures, in r²SCAN": {"crystal": {"primitive vectors, Å": [[-1.5845, 1.5845, 1.5845], [1.5845, -1.5845, 1.5845], [1.5845, 1.5845, -1.5845]], "atoms, Å": ["W 0 0 0"], "supercell, in primitive vectors": [[6, 0, 0], [0, 6, 0], [0, 0, 6]]}, "F between the sites": {"place in the crystal, Å": [1.584, 0.792, 0.0], "nearest atoms, from there": ["F 0 0 0", "W -1.807 -0.901 0", "W 0 0.901 -1.807", "W 1.807 -0.901 0", "W 0 0.901 1.807", "W 0 -2.428 1.603", "W -1.603 2.428 0", "W 1.603 2.428 0", "W 0 -2.428 -1.603", "W 3.175 0.799 -1.59", "W -3.175 0.799 -1.59", "W -3.175 0.799 1.59", "W -1.59 -0.799 3.175", "W 1.59 -0.799 3.175", "W 3.175 0.799 1.59", "W 1.59 -0.799 -3.175", "W -1.59 -0.799 -3.175", "W 0 3.991 -1.588", "W 0 3.991 1.588", "W -1.588 -3.991 0", "W 1.588 -3.991 0"]}, "F bound to a vacancy on the W site": {"place in the crystal, Å": [0.0, 0.0, 0.0], "nearest atoms, from there": ["F 0 1.05 0", "W -1.579 -1.565 1.579", "W 1.579 -1.565 1.579", "W 1.579 -1.565 -1.579", "W -1.579 -1.565 -1.579", "W 1.619 1.547 -1.619", "W -1.619 1.547 -1.619", "W -1.619 1.547 1.619", "W 1.619 1.547 1.619", "W 0 -3.124 0", "W 3.181 -0.02 0", "W -3.181 -0.02 0", "W 0 -0.02 3.181", "W 0 -0.02 -3.181", "W 0 3.235 0", "W 0 3.152 -3.165", "W 3.165 3.152 0", "W -3.165 3.152 0", "W 0 3.152 3.165", "W 0 -3.163 3.165", "W 0 -3.163 -3.165", "W 3.165 -3.163 0", "W -3.165 -3.163 0", "W -3.168 0.002 3.168", "W 3.168 0.002 3.168", "W 3.168 0.002 -3.168", "W -3.168 0.002 -3.168"]}}, "run_times": ["r²SCAN relaxation of the perfect crystal in our DFT code (1 atoms): 5 s on 8 vCPUs (AMD EPYC).", "r²SCAN relaxations from several starts, without symmetry, in our DFT code, 2 runs (64 to 65 atoms): 1,373 to 1,527 s each on 16 vCPUs (AMD EPYC).", "r²SCAN search for lower electronic states in our DFT code, 2 runs (64 to 65 atoms): 602 to 1,648 s each on 16 vCPUs (AMD EPYC).", "PBEsol stresses of the perfect crystal, for its volume, in our DFT code (1 atoms): 7 s on 8 vCPUs (AMD EPYC).", "PBEsol search for lower electronic states in our DFT code, 2 runs (64 to 65 atoms): 260 to 771 s each on 16 vCPUs (AMD EPYC).", "RPBE stresses of the perfect crystal, for its volume, in our DFT code (1 atoms): 7 s on 8 vCPUs (AMD EPYC).", "RPBE search for lower electronic states in our DFT code, 2 runs (64 to 65 atoms): 284 to 363 s each on 16 vCPUs (AMD EPYC).", "r²SCAN relaxation in our DFT code, 2 runs (216 to 217 atoms): 818 to 837 s each on 16 vCPUs (AMD EPYC).", "r²SCAN residual resistivity in our DFT code, in which at least one calculation stopped for want of memory, 2 runs: 535 to 649 s each on 16 vCPUs (AMD EPYC).", "r²SCAN residual resistivity in our DFT code, 2 runs (216 to 217 atoms): 24 to 27 s each on one H200.", "PBEsol residual resistivity in our DFT code (217 atoms): 567 s on 16 vCPUs (AMD EPYC).", "RPBE residual resistivity in our DFT code, in which at least one calculation stopped for want of memory, 2 runs: 385 to 499 s each on 16 vCPUs (AMD EPYC).", "RPBE residual resistivity in our DFT code, 2 runs (216 to 217 atoms): 19 to 26 s each on one H200.", "LAK stresses of the perfect crystal, for its volume, in our DFT code (1 atoms): 7 s on 8 vCPUs (AMD EPYC).", "LAK residual resistivity in our DFT code, 2 runs (216 to 217 atoms): 611 to 735 s each on 16 vCPUs (AMD EPYC).", "r²SCAN residual resistivity in our DFT code, 3 runs (64 to 65 atoms): 95 to 99 s each on 16 vCPUs (AMD EPYC).", "r²SCAN+SOC residual resistivity in our DFT code, 2 runs (64 to 65 atoms): 795 to 1,279 s each on 16 vCPUs (AMD EPYC).", "r²SCAN single point on the perfect supercell in our DFT code, 2 runs (64 to 216 atoms): 17 to 71 s each on 16 vCPUs (AMD EPYC).", "PBEsol single point on the perfect supercell in our DFT code (216 atoms): 71 s on 16 vCPUs (AMD EPYC).", "RPBE single point on the perfect supercell in our DFT code (216 atoms): 62 s on 16 vCPUs (AMD EPYC).", "r²SCAN stresses of the perfect crystal, for its volume, in our DFT code (1 atoms): 6 s on 8 vCPUs (AMD EPYC).", "PBEsol residual resistivity in our DFT code, in which at least one calculation stopped for want of memory: 446 s on 16 vCPUs (AMD EPYC).", "PBEsol residual resistivity in our DFT code (216 atoms): 20 s on one H200."]}